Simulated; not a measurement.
{"formula": "SrMg2N2", "space_group": "P-3m1", "property": "point defect", "of": {"defect": "interstitial H"}, "method": {"name": "HSE06 supercell at one k-point, with the atoms held where r²SCAN left them after a search in PBEsol, and corrected for its size", "program": "VASP 6.6.1, with our DFT code for the band gap and the permittivities, and pydefect 0.10.1 for the correction", "known_error": "Hydrogen's levels were 0.09 eV from measured ones on average in eight semiconductors."}, "notes": ["Charges from +1 to −1 were calculated, in a supercell of 60 atoms whose images lie 9.6 Å apart. There, at one mean-value k-point, away from Γ, VASP relaxed ten defect structures with PBEsol, and then, with r²SCAN, the best at each charge that the defect held. A relaxation stops, often at its first step in the second functional, once it is predicted to gain under 4 meV more in the first or 8 meV in the second, and that gain is counted. One that runs out of steps may have up to 50 meV left. The size correction (after Kumagai and Oba) uses a static permittivity of 14.4 to 19.1 by axis.", "Only its likeliest places were calculated, so a lower one may have been missed. Only the nearest neighbours are listed, so longer bonds may be left out.", "The remaining notes are on the crystal's structure and ground state.", "The gap in r²SCAN is typically 20 to 30% too narrow, by our tests."], "caution": "Some of these results are doubtful; see the notes after them.", "structure": {"cell": {"a": 3.612, "c": 6.346}, "sites": [["Sr", "1a", 0, 0, 0], ["Mg", "2d", "1/3", "2/3", 0.3694], ["N", "2d", "1/3", "2/3", 0.7195]], "relaxed_in": "r²SCAN", "starting_structure": "a calculated one from the Materials Project"}, "values": {"host_band_gap_eV": 2.91, "stable_charges": null, "transition_levels": [{"charges": "+1/-1", "above_valence_band_eV": null, "below_conduction_band_eV": null}]}, "ground_state": {"method": "r²SCAN", "program": "our DFT code", "energy_above_hull_meV_per_atom": 0, "magnetic_order": "none"}, "notes_on_the_results": {"notes": ["VASP then ran HSE06 on two of the defect's structures and on the perfect cell, with the atoms held. Those are the states that were stable in r²SCAN or might become so, and the hybrid hasn't tested any other charge. The valence-band top is the perfect cell's highest level, moved by r²SCAN's step from its k-point to the true top, and the gap of 2.9 eV is HSE06's by our DFT code.", "As the Fermi level rises through the gap, the defect's charge seems to go from +1 to −1. (+1/−1) isn't settled: at a charge of 0, the search for a trapped electron found only one that has at most a quarter of its orbital on any one atom, and whose depth this method can't give. Such a carrier can still be a small polaron that one atom shares with its neighbours. By r²SCAN or r²SCAN+rVV10, with the self-interaction taken out, most that we examined had over two thirds of their orbital on seven atoms. Whatever that state's energy, the charges +1 and −1 cross 2.28 eV above the valence-band top and 0.63 eV below the conduction-band bottom, so the donor level is at least that deep. The charge of −1 may not be stable at all, since the state at a charge of 0 may lie lower.", "Counting from the valence-band top, the study from r²SCAN's energies, in the same gap, has (+1/−1) unsettled at 2.25 eV.", "At a charge of +1, it has 1 N at 1.02 Å. At a charge of −1, it has 1 Mg at 1.77 Å and 3 Sr at 2.11 Å.", "HSE06 often makes so wide a gap too narrow, by a few tenths of an eV or, in the widest, by over 2 eV, so levels may lie further from one edge or both than is given, and one just inside the true gap may be missed."]}, "run_times": {"this_property": ["Our DFT code, r²SCAN single point (5 atoms, 196 k-points): 7 s on 4 vCPUs (Intel Xeon).", "Our DFT code, HSE06 single point with band energies (5 atoms, 196 k-points, bands at 3 k-points): 18 s on 16 vCPUs (AMD EPYC).", "Our DFT code, r²SCAN single point with band energies (5 atoms, 288 k-points, bands at 4 k-points): 7 s on 4 vCPUs (Intel Xeon).", "Our DFT code, r²SCAN DFPT Γ-point phonons, permittivity and Born charges with their ground state (5 atoms, 243 k-points, further k-points of its own for the field's response): 26 s on 4 vCPUs (AMD EPYC).", "pydefect, finite-size charge corrections, 19 runs: 2 to 5 s each on 4 vCPUs (AMD EPYC), summing to 59 s.", "Its runs, timed or not, include those on the perfect crystal, and the semilocal search for the defect's structures."]}}